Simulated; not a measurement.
{"formula": "PbCuO2Cl", "space_group": "Cmcm", "property": "effective masses", "method": {"name": "r²SCAN without spin–orbit coupling or phonons, as the bare bands' conductivity masses, averaged over each edge's carriers at 300 K", "program": "The DFT code and BoltzTraP2 26.3.1"}, "notes": ["A carrier's mass is the harmonic mean over directions.", "The distance to the next band is the least at one k-point, among the states within 0.1 eV of the edge.", "Spin–orbit coupling on its heavy atoms can change the masses markedly.", "Coordinates of k are in the reciprocal axes of the conventional cell.", "The remaining notes are on the crystal's structure and ground state.", "r²SCAN binds monovalent Cu in oxides too weakly against divalent Cu and the metal, by about 0.1 eV for each Cu atom in our test against measurement. So it makes Cu₂O unstable against CuO and Cu, though the real one is stable.", "r²SCAN puts Cu's and Ag's filled d levels too high, so such a compound's gap is typically 0.8 to 1.5 eV too narrow, and can close."], "caution": "Some of these results are doubtful; see the notes after them.", "structure": {"cell": {"a": 5.479, "b": 12.287, "c": 5.309}, "sites": [["Pb", "4c", 0, 0.1283, 0.25], ["Cu", "4c", 0, 0.4909, 0.25], ["O", "8e", 0.2729, 0, 0], ["Cl", "4c", 0, 0.7497, 0.25]], "relaxed_in": "r²SCAN", "starting_structure": "a calculated one from the Alexandria database"}, "values": {"electron_mass_mₑ": 3.1, "electron_masses_by_direction_mₑ": {"along a": 1.9, "along c": 2.4, "along b": 23}, "electron_density_of_states_mass_mₑ": 11, "effective_density_of_conduction_states_at_300_K_per_cm3": 8.7e+20, "conduction_bottom_at": "near k = (0.39, 1, 0.35)", "distance_to_the_next_conduction_band_eV": 0.0, "hole_mass_mₑ": 1.3, "hole_masses_by_direction_mₑ": {"along a": 0.55, "along c": 2.4, "along b": 20}, "hole_density_of_states_mass_mₑ": 3.6, "effective_density_of_valence_states_at_300_K_per_cm3": 1.7e+20, "valence_top_at": "near k = (0.53, 0.17, 0)", "distance_to_the_next_valence_band_eV": 0.47}, "ground_state": {"method": "r²SCAN", "program": "dft", "energy_above_hull_meV_per_atom": 23, "magnetic_order": "none"}, "notes_on_the_results": {"notes": ["The gap of these bands, 0.77 eV, is well under HSE06's with spin–orbit coupling, 1.75, so their edges may be other states than the real ones, or have other shapes."], "on_the_method": {"known_error": "We have no test on bands as narrow as its electrons', whose masses depend strongly on the functional, and whose real carriers often hop as small polarons."}}, "run_times": {"this_property": ["r²SCAN single point with band energies, 2 runs (10 atoms, 128 k-points): 6 s (bands at 2 k-points) and 10 s (bands at 62 k-points) on 4 vCPUs (AMD EPYC).", "r²SCAN single point with band energies, 5 runs (10 atoms, 128 k-points): from 6 s (bands at 133 k-points) to 9 s (bands at 320 k-points) on 16 vCPUs (AMD EPYC), summing to 38 s.", "BoltzTraP2, band interpolation and Boltzmann transport (10 atoms, 4 bands, 672 irreducible k-points): 21 s on 4 vCPUs (AMD EPYC).", "Together these used 13 vCPU-minutes."]}}